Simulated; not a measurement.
{"formula": "InSbS3", "space_group": "C2/m", "property": "effective masses", "method": {"name": "r²SCAN+rVV10 without spin–orbit coupling or phonons, as the bare bands' conductivity masses, averaged over each edge's carriers at 300 K", "program": "The DFT code and BoltzTraP2 26.3.1", "known_error": "In our tests against HSE06 with spin–orbit coupling, r²SCAN's mean masses were 8% off for the electrons of 12 semiconductors and 13% off for the holes of nine, which were mostly too light."}, "notes": ["The layers lie in the bc plane.", "A carrier's mass is the harmonic mean over directions.", "The distance to the next band is the least at one k-point, among the states within 0.1 eV of the edge.", "Spin–orbit coupling on its heavy atoms can change the masses markedly.", "Coordinates of k are in the reciprocal axes of the conventional cell.", "The remaining notes are on the crystal's structure and ground state.", "The gap in r²SCAN+rVV10 is typically 20 to 30% too narrow, by our tests."], "caution": "The crystal's structure or ground state is in some doubt; see the notes after the results.", "structure": {"cell": {"a": 18.943, "b": 3.984, "c": 6.471, "beta": 93.37}, "sites": [["In", "4i", 0.1053, 0, 0.0679], ["Sb", "4i", 0.4043, 0, 0.4342], ["S", "4i", 0.0165, 0, 0.7559], ["S", "4i", 0.1734, 0, 0.4185], ["S", "4i", 0.3317, 0, 0.0951]], "relaxed_in": "r²SCAN+rVV10", "starting_structure": "a calculated one from the Alexandria database"}, "values": {"electron_mass_mₑ": 0.52, "electron_masses_by_direction_mₑ": {"along b": 0.28, "at 22° from c": 0.64, "at 6° from [101]": 1.6}, "electron_mass_within_layers_mₑ": 0.4, "electron_density_of_states_mass_mₑ": 0.97, "effective_density_of_conduction_states_at_300_K_per_cm3": 2.4e+19, "conduction_bottom_at": "near k = (0.71, 0, 0.04)", "distance_to_the_next_conduction_band_eV": 0.0, "hole_mass_mₑ": 0.88, "hole_masses_by_direction_mₑ": {"along b": 0.45, "at 9° from [10−1]": 1.1, "at 27° from the normal to the ab plane": 3.9}, "hole_mass_within_layers_mₑ": 0.76, "hole_density_of_states_mass_mₑ": 1.9, "effective_density_of_valence_states_at_300_K_per_cm3": 6.5e+19, "valence_top_at": "near k = (0, 0.26, 0.49)", "distance_to_the_next_valence_band_eV": 0.68}, "ground_state": {"method": "r²SCAN+rVV10", "program": "dft", "energy_above_hull_meV_per_atom": 99, "magnetic_order": "none"}, "notes_on_the_results": {"notes": ["The remaining notes are on the crystal's structure and ground state.", "The crystal lies 99 meV per atom above another structure of this formula, one from the Materials Project in space group Pnma."]}, "run_times": {"this_property": ["r²SCAN+rVV10 single point with band energies, 5 runs (10 atoms, 36 k-points): from 8 s (bands at 69 k-points) to 15 s (bands at 320 k-points) on 16 vCPUs (AMD EPYC), summing to 51 s.", "r²SCAN+rVV10 single point with band energies (10 atoms, 36 k-points, bands at 2 k-points): 8 s on 4 vCPUs (AMD EPYC).", "BoltzTraP2, band interpolation and Boltzmann transport (10 atoms, 3 bands, 566 irreducible k-points): 9 s on 4 vCPUs (AMD EPYC).", "Together these used 15 vCPU-minutes."]}}